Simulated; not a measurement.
{"formula": "MgIn2O4", "space_group": "P4_122", "property": "Seebeck coefficient against doping and temperature", "of": {"carriers": "holes"}, "method": {"name": "Boltzmann equation at a constant relaxation time, on r²SCAN's bands with spin–orbit coupling", "program": "The DFT code and BoltzTraP2 26.3.1", "known_error": "In our only tests with gaps over 1 eV in r²SCAN, on three oxides and TiCoSb, whose gaps reach 2.2 eV, it fell short of all 14 measured coefficients, typically by a third. Our checks add no k-points between the lines that a note describes, so a value can occasionally be off by several times what they show, above all where many bands cross near an edge, as in a supercell."}, "notes": ["Each mass is that of one parabolic band with as many holes and the same conductivity or Seebeck coefficient.", "The values without an axis are for grains of all orientations side by side.", "While one sign of carrier conducts, the coefficient depends on how the relaxation time changes with energy, and not on its length. The second set of values has scattering in proportion to the density of states, which in doped crystals missed measurements by more, nearly always falling short, and sometimes had the wrong sign.", "Doping only moves the Fermi level in the static crystal's bands, which is crude at 10²¹ per cm³. Phonon drag and polarons are left out, and whether the crystal can be so doped or so heated isn't calculated.", "The remaining notes are on the crystal's structure and ground state.", "The gap of an oxide of Zn, Cd, In or tetravalent Sn in r²SCAN is often half the real one."], "caution": "Some of these results are doubtful; see the notes after them.", "values": {"net_doping_per_cm3": [1e+18, 1e+19, 1e+20, 1e+21], "seebeck_coefficient_microvolt_per_K": {"300 K": [760, 562, 364, 174], "600 K": [834, 635, 437, 241], "900 K": [869, 671, 472, 274]}, "seebeck_coefficient_with_scattering_by_density_of_states_microvolt_per_K": {"300 K": [702, 504, 308, 125], "600 K": [798, 600, 402, 209], "900 K": [846, 650, 452, 256]}, "seebeck_coefficient_by_axis_microvolt_per_K": {"a": {"300 K": [753, 555, 357, 165], "600 K": [823, 625, 426, 230], "900 K": [859, 661, 463, 265]}, "c": {"300 K": [803, 604, 408, 224], "600 K": [876, 677, 479, 281], "900 K": [900, 702, 504, 304]}}, "conductivity_over_relaxation_time_1e18_per_ohm_m_s": {"300 K": [0.0079, 0.079, 0.78, 6.9], "600 K": [0.0051, 0.051, 0.5, 4.7], "900 K": [0.0038, 0.038, 0.38, 3.6]}, "conductivity_over_relaxation_time_by_axis_1e18_per_ohm_m_s": {"a": {"300 K": [0.01, 0.1, 1.0, 8.8], "600 K": [0.0061, 0.061, 0.6, 5.6], "900 K": [0.0044, 0.044, 0.44, 4.1]}, "c": {"300 K": [0.0032, 0.032, 0.32, 3.1], "600 K": [0.003, 0.03, 0.3, 2.9], "900 K": [0.0027, 0.027, 0.27, 2.6]}}, "fermi_level_below_the_valence_band_top_eV": {"300 K": [-0.17, -0.11, -0.05, 0.02], "600 K": [-0.4, -0.28, -0.16, -0.04], "900 K": [-0.65, -0.47, -0.29, -0.11]}, "conductivity_mass_in_electron_masses": {"300 K": [3.6, 3.6, 3.6, 4.1], "600 K": [5.6, 5.6, 5.6, 6.0], "900 K": [7.4, 7.4, 7.4, 7.7]}, "seebeck_mass_in_electron_masses": {"300 K": [7.9, 7.9, 7.9, 7.7], "600 K": [7.0, 7.0, 6.9, 6.8], "900 K": [6.1, 6.1, 6.1, 6.0]}, "highest_power_factor_over_relaxation_time_1e10_W_per_m_K2_s": {"300 K": 21, "600 K": 27, "900 K": 27}, "doping_at_that_power_factor_per_cm3": {"300 K": 1e+21, "600 K": 1e+21, "900 K": 1e+21}, "seebeck_coefficient_at_that_power_factor_microvolt_per_K": {"300 K": 177, "600 K": 241, "900 K": 274}, "gap_of_these_bands_eV": 2.1}, "structure": {"cell": {"a": 6.278, "c": 8.883}, "sites": [["Mg", "4a", 0, 0.2371, 0], ["In", "4b", 0.5, 0.2374, 0], ["In", "4c", 0.2485, 0.2485, 0.375], ["O", "8d", 0.0137, 0.2434, 0.7644], ["O", "8d", 0.2447, 0.4752, 0.9946]], "relaxed_in": "r²SCAN", "starting_structure": "a calculated one from the Open Quantum Materials Database"}, "ground_state": {"method": "r²SCAN", "program": "dft", "energy_above_hull_meV_per_atom": 27, "magnetic_order": "none"}, "notes_on_the_results": {"notes": ["The bands have a gap of 2.10 eV, against a gap of 2.10 eV without spin–orbit coupling.", "Within 0.3 eV of their top, the valence bands have maxima at X (2 valleys), at Γ (one valley, 0.02 eV lower), at Γ (one valley, 0.06 eV lower), at Z (one valley, 0.07 eV lower) and further off at other points. Valleys with a barrier of under 15 meV between them count as one. Where two bands cross, the interpolation can make the crossing look like a valley.", "The sums count the calculated bands' states within 1.2 eV of the band edges, with BoltzTraP2's limit on the Fermi function's argument (fd._FD_XMAX) set to 60. For the second set, our script finds the mean squared velocity at each energy in bins of 0.005 meV, on up to eight randomly shifted k-meshes.", "BoltzTraP2 interpolated the bands from 213 k-points that symmetry leaves distinct, and misses further points near the edges by about 1 meV. The crystal's lattice planes lie up to 8.9 Å apart, so each k-point near a band edge was put on a line of 12 across the zone, at right angles to those planes. As a check, the sums were repeated with lines of half as many, and with a Fourier series that is smoother from one line to the next, each time with other random shifts. That changes the given tables of Seebeck coefficients and conductivities by 4% or less, with a coefficient's size taken as at least 86 μV/K and at most 500.", "The highest power factor is sought among the dopings of 10¹⁷ to 10²¹ per cm³ that give the coefficient the carriers' own sign, and leave the Fermi level within 0.5 eV of the gap. At 600 and 900 K it is still rising at one of those limits."]}, "run_times": {"this_property": ["r²SCAN+SOC single point with band energies, 3 runs (28 atoms, 36 k-points): from 35 s (bands at 20 k-points) to 91 s (bands at 83 k-points) on 16 vCPUs (AMD EPYC), summing to 2.7 min.", "r²SCAN+SOC single point with band energies (28 atoms, 36 k-points, bands at 125 k-points): 5.3 min on 16 vCPUs (Intel Xeon).", "BoltzTraP2, band interpolation and Boltzmann transport, 3 runs (28 atoms, 42 bands): from 14 s to 20 s (both of those: 213 irreducible k-points) on 4 vCPUs (AMD EPYC), summing to 52 s.", "BoltzTraP2, band interpolation and search for valleys (28 atoms, 42 bands, 94 irreducible k-points): 3 s on 4 vCPUs (AMD EPYC).", "Together these used 2.2 vCPU-hours."]}}